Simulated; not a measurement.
{"formula": "Hf5TiRu4", "space_group": "P4/mmm", "property": "magnetic ground state among collinear orders", "method": {"name": "r²SCAN", "program": "dft", "known_error": "On metals with no moment on V to Ni or in an f shell in our tests, it told rightly whether a magnet has a net moment or is an antiferromagnet in 4 of 7, gave moments to 7 of 18 that have no magnetic order, and made weak magnets' moments several times too large. Its competing phases and elements may have used any of our builds. Put on one zero, their energies agreed within 0.13 meV per atom in nine of ten, but about one magnetic run in fifty ended in another state."}, "notes": ["The moments are spins alone, and a site's is that within a sphere whose radius is about 0.4 of its atom's shortest bond.", "The values with spin–orbit coupling rest on a further run, with no atom moved and the spins started along c. All the others leave it out.", "r²SCAN can give a metal moments that are too large, or that the real one lacks, and can choose the wrong order."], "caution": "Some of these results are doubtful; see the notes after them.", "structure": {"cell": {"a": 3.24, "c": 16.621}, "sites": [["Hf", "1a", 0, 0, 0], ["Hf", "2g", 0, 0, 0.1946], ["Hf", "2g", 0, 0, 0.3884], ["Ti", "1d", 0.5, 0.5, 0.5], ["Ru", "2h", 0.5, 0.5, 0.0971], ["Ru", "2h", 0.5, 0.5, 0.291]], "relaxed_in": "r²SCAN", "starting_structure": "a calculated one from the Alexandria database"}, "values": {"magnetic_order": "antiferromagnetic", "kind_of_order_is_decided_in_this_method": true, "net_moment_μB_per_formula_unit": 0.0, "site_moments_μB": {"Ti": [1.18, -1.18]}, "with_spin_orbit": {"sizes_of_spin_moments_μB": {"Ti": 1.17}}, "without_it_on_the_same_k_points": {"sizes_of_spin_moments_μB": {"Ti": 1.18}}, "list_of_orders": [{"order": "spins opposed in all of the Ti–Ti pairs at 3.23 Å and all at 16.71 Å", "energy_meV_per_magnetic_atom": -85}, {"order": "the ground state's order (spins opposed in all of the Ti–Ti pairs at 3.23 Å and none at 16.71 Å)", "energy_meV_per_magnetic_atom": -85}, {"order": "spins opposed in half of the Ti–Ti pairs at 3.23 Å and none at 16.71 Å (0.7 μB on Ti)", "energy_meV_per_magnetic_atom": -12.5}, {"order": "spins opposed in half of the Ti–Ti pairs at 3.23 Å and all at 16.71 Å (0.7 μB on Ti)", "energy_meV_per_magnetic_atom": -12.1}, {"order": "parallel spins (0.3 μB on Ti)", "energy_meV_per_magnetic_atom": 0}]}, "ground_state": {"method": "r²SCAN", "program": "dft", "energy_above_hull_meV_per_atom": 18}, "notes_on_the_results": {"notes": ["By their coarse meshes of k-points, the list's energies can be several meV off.", "Spins are opposed in all of the Ti–Ti pairs at 3.24 Å and in none at 4.58 Å. The spins form alternating (110) layers, 2.3 Å apart.", "This is the lowest state found from eight collinear starts. The list's distances and energies, per Ti, are from rougher runs with fewer k-points, on the structure relaxed from parallel spins. With the two compared states relaxed and with the full k-points, this state lies 93 meV per Ti below parallel spins. The order that is lowest in the list has no final run to set against this one, so the pattern of the opposed spins is in doubt. The list leaves out further states, from −0.6 up."]}}